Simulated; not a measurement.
{"formula": "YMgFe4", "space_group": "F-43m", "property": "Bader charges", "method": {"name": "r²SCAN, with Bader's analysis of the density", "program": "our DFT code", "known_error": "In our tests on over 100 crystals, our DFT code's and VASP's mean charges of an element differed by 0.01 e in the median, and by about 0.3 e at most, in perchlorates, where our DFT code's match a calculation with all the electrons."}, "notes": ["A Bader charge is not an oxidation state: in a salt it's usually smaller, and in an alloy it also counts how the atoms share the space.", "Our own script averages the atoms' charges, and gives any maximum of the density on a bond between two like atoms of a non-metal or metalloid to those atoms.", "Electrons between the atoms, as in an electride, count as an atom's unless the density has a maximum there.", "The remaining notes are on the crystal's structure and ground state.", "r²SCAN puts the magnetic metals Cr, Fe and Co too low in energy beside many of their compounds, so one that has been made can seem unstable, most of all where that element is among its competing phases.", "r²SCAN can give a metal moments that are too large, or that the real one lacks, and can choose the wrong order."], "structure": {"cell": {"a": 7.217}, "sites": [["Y", "4a", 0, 0, 0], ["Mg", "4c", 0.25, 0.25, 0.25], ["Fe", "16e", 0.6254, 0.6254, 0.6254]], "relaxed_in": "r²SCAN", "starting_structure": "a calculated one, made by putting other elements into a structure from the Materials Project or the Crystallography Open Database and relaxing it with the learned potential PET-OMat"}, "values": {"mean_charges_e": {"Y": 1.45, "Mg": 1.5, "Fe": -0.74}, "mean_basin_volumes_Å3": {"Y": 15.1, "Mg": 6.3, "Fe": 18.1}}, "ground_state": {"method": "r²SCAN", "program": "our DFT code", "energy_above_hull_meV_per_atom": 108, "magnetic_order": "ferromagnetic"}, "run_times": {"this_property": ["Our DFT code, r²SCAN single point with Bader charges (6 atoms, 1,024 k-points, spin-polarised): 54 s on 4 vCPUs (Intel Xeon)."]}}